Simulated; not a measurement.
{"film": "amorphous In–Zn oxide (In:Zn = 1:1)", "defect": "an oxygen vacancy", "method": "Plane-wave PAW DFT in VASP 6.6.1, with the potentials In_d, Ga_d_GW, Zn, O and H, at 450 eV, in a periodic amorphous cell of about 72 metal atoms, made self-consistent at the one k-point (¼, ¼, ¼). Each run begins with a rough one in PBEsol, which in a charged cell gives a BRMIX warning, as it starts from neutral atoms. Every run is a single point at a structure that r²SCAN relaxed in our DFT code, in a cell that a learned potential had quenched. A defect's structure is a minimum from a search about one site. It needn't be the lowest there, nor its charge the stable one. The cell has one defect for about 100 O, and a uniform background cancels any charge. Its O are matched to the perfect film's by the least movement, which also names any vacant site, and a distance from the defect is from the nearest of that site and its H. The O K edge is the absorption of X-rays by one O's 1s electron, in the dipole approximation, as the mean of three polarisations. The cell is made self-consistent, without spin, with a whole 1s electron or half of one taken from that O and from the cell, in the meta-GGA r²SCAN or LAK. With that density held, the empty levels are found at four special k-points. A line's energy is its level, plus the cost in total energy of the whole hole in the same functional, plus one constant for each method, which puts crystalline ZnO's highest peak at 537.6 eV, the median of seven published spectra, which span 1.1 eV. Lines are Gaussians, 1 eV wide at half height, and there are no vibrations or excitations of a second electron. Everything is for 528 to 548 eV. The edge is where the cross-section first reaches 0.25 Mb, the mean energy is weighted by it, and a peak is a maximum that stands out by 3% of the highest. An initial-state shift is the depth of r²SCAN's 1s level with no hole, less the mean in the perfect cell. For that, the levels of the half of the atoms that lie furthest from the defect are aligned with the perfect cell's. The O is the hydroxyl's, or at a vacancy the one within 4 Å whose level the vacancy changes most, up or down. It's compared with the O at the same site of the perfect film. A film's spectrum would be the mean over all its O. In, Ga and Zn count as bonded to O within 2.65, 2.35 and 2.5 Å, and to H within 2.45, 2.2 and 2.25, and H to O within 1.3.", "film's_making": "The film is modelled by 7 cubic, periodic and stoichiometric cells of 162 atoms, with no surface and no hydrogen of their own. A learned potential cooled each from a melt, at 10 K/ps from 1,900 to 700 K, at no pressure. 5 more of this film's cells were dropped for beginning to crystallise. r²SCAN relaxed the cells to zero pressure, though a cube keeps a shear stress of about 1 GPa, and aged them: it put a vacancy (neutral, and +2) or a proton at each O, or a hydride beside each metal atom, relaxed, undid that and relaxed again, and kept any form that was over 0.04 eV lower with no O–O or metal–metal bond. A wider search can still find lower ones. A sputtered or ALD film isn't made so, and its structure may differ.", "known_errors": "At three sites in r²SCAN with a whole hole, a 3×3×3 mesh in place of the four k-points changed the cross-section by 1% on average, and moved the edge and peaks by at most 0.1 eV, though a faint peak can come or go. No larger cell was tried, and no second code has repeated a spectrum.", "lab_check": "Six measured peaks of crystalline β-Ga₂O₃, In₂O₃ and Mg(OH)₂ were compared with our nearest ones. On the scale that we had fixed beforehand, from the highest peaks of ZnO and MgO, r²SCAN's with a whole hole were 1.0 eV off on average, or 30% of the peaks' spacing, which misses our bar of 15%. That matched different peaks of MgO, so after seeing the spectra we set the scale here on ZnO alone. On it the miss is 0.5 eV (15%) with a whole hole in either functional, which is no fresh test. Half a hole does as well on the oxides, but gives no separate first peak in the hydroxide. The heights weren't checked, and we found no measured spectrum of a film like these or of a defect.", "series": "O K edges: oxygen vacancies in amorphous In–Zn oxide (In:Zn = 1:1)", "cell": {"name": "cell 1, site 74", "atoms_with_no_defect": "In36 Zn36 O90", "side_Å": 12.82, "film's_density_g/cm³": 6.32}, "charge": "0", "metals_about_the_vacant_site_in_the_perfect_film": "In2Zn", "atoms_within_4_Å_of_the_defect_or_described_below,_by_their_numbers_in_this_cell,_xyz_in_Å": "the vacant site: 0.00 0.00 0.00; In 10: 0.24 0.79 1.53; Zn 61: -1.55 0.59 -1.12; In 20: 1.45 -0.39 -1.60; O 91: -0.16 0.44 -2.63; O 90: -2.57 -0.98 -0.75; O 148: 0.05 -2.16 -1.94; O 74: -1.06 2.62 -1.05; O 122: 2.31 -1.97 -0.40; In 30: 0.43 -3.10 -0.11; O 81: 2.71 1.18 -1.25; O 139: 0.11 -2.66 1.81; O 143: -2.50 0.82 1.91; O 106: -0.38 2.90 1.87; O 142: 2.31 1.79 1.93; O 115: 0.91 -0.06 3.64; Zn 36: 3.51 1.34 0.49; In 26: -3.68 -0.88 0.99; Zn 44: -2.38 2.75 1.53; Zn 48: 1.14 -1.93 3.26; In 18: -2.06 -2.47 -2.30", "about_this_form": ["In r²SCAN this form's highest filled level lies 0.3 to 0.7 eV under the conduction edge. "], "O": "atom 115", "is": "the most changed O within 4 Å", "neighbours_(and_how_many_O_each_metal_has)": "Zn at 1.92 Å (4 O), In at 2.18 Å (6 O), In at 2.23 Å (5 O), In at 2.38 Å (3 O)", "from_the_defect_Å": 3.76, "in_the_perfect_film": "Zn at 1.93 Å (4 O), In at 2.18 Å (5 O), In at 2.21 Å (6 O), In at 2.30 Å (5 O)", "moved_from_there_Å": 0.07, "initial-state_shift_in_r²SCAN_eV": 0.29, "of_which_the_change_from_the_perfect_film_eV": -0.3, "absorption_in_the_perfect_film": {"cross-section_in_Mb_at_every_0.5_eV_from_528_eV": {"r²SCAN, whole hole": "0.00 0.00 0.00 0.00 0.00 0.01 0.04 0.13 0.40 0.84 1.14 1.14 0.94 0.79 0.76 0.86 0.80 0.59 0.51 0.54 0.58 0.57 0.56 0.51 0.43 0.41 0.45 0.48 0.46 0.40 0.33 0.31 0.31 0.34 0.36 0.35 0.34 0.34 0.35 0.35 0.35", "r²SCAN, half a hole": "0.00 0.00 0.00 0.00 0.01 0.03 0.08 0.20 0.42 0.76 1.17 1.29 1.09 0.86 0.89 1.04 0.92 0.73 0.70 0.73 0.69 0.71 0.72 0.63 0.55 0.55 0.58 0.59 0.55 0.45 0.38 0.36 0.38 0.41 0.41 0.39 0.38 0.38 0.37 0.37 0.38", "LAK, whole hole": "0.00 0.00 0.00 0.00 0.00 0.01 0.04 0.16 0.46 0.89 1.13 1.10 0.93 0.79 0.75 0.84 0.75 0.55 0.48 0.52 0.55 0.54 0.53 0.48 0.42 0.40 0.43 0.46 0.45 0.40 0.33 0.31 0.31 0.34 0.35 0.35 0.33 0.33 0.34 0.35 0.35"}, "peaks_in_eV_(and_Mb)": {"r²SCAN, whole hole": "533.2 (1.18), 535.6 (0.88), 538.0 (0.58), 541.5 (0.48)", "r²SCAN, half a hole": "533.4 (1.31), 535.5 (1.04), 538.8 (0.73), 541.5 (0.59)", "LAK, whole hole": "533.2 (1.15), 535.6 (0.84), 538.0 (0.55), 541.6 (0.46)"}, "edge_eV": {"r²SCAN, whole hole": 531.77, "r²SCAN, half a hole": 531.63, "LAK, whole hole": 531.7}, "mean_energy_eV": {"r²SCAN, whole hole": 538.2, "r²SCAN, half a hole": 538.25, "LAK, whole hole": 538.15}}, "absorption_with_the_defect": {"cross-section_in_Mb_at_every_0.5_eV_from_528_eV": {"r²SCAN, whole hole": "0.00 0.00 0.00 0.00 0.01 0.06 0.13 0.22 0.48 0.88 1.05 0.99 0.85 0.75 0.83 0.82 0.66 0.56 0.57 0.61 0.59 0.57 0.53 0.46 0.43 0.48 0.52 0.49 0.42 0.35 0.28 0.25 0.27 0.31 0.32 0.33 0.36 0.37 0.37 0.40 0.40", "r²SCAN, half a hole": "0.00 0.00 0.00 0.02 0.06 0.11 0.17 0.31 0.60 0.90 1.11 1.10 0.92 0.87 0.96 0.94 0.79 0.73 0.76 0.74 0.73 0.74 0.65 0.56 0.56 0.63 0.66 0.59 0.50 0.38 0.31 0.32 0.34 0.34 0.35 0.38 0.38 0.39 0.43 0.43 0.43", "LAK, whole hole": "0.00 0.00 0.00 0.00 0.02 0.07 0.14 0.24 0.54 0.92 1.03 0.96 0.82 0.73 0.81 0.78 0.62 0.53 0.54 0.59 0.58 0.55 0.51 0.44 0.40 0.45 0.50 0.48 0.42 0.35 0.28 0.25 0.28 0.31 0.31 0.32 0.35 0.36 0.37 0.40 0.40"}, "peaks_in_eV_(and_Mb)": {"r²SCAN, whole hole": "533.0 (1.06), 535.2 (0.85), 537.5 (0.61), 541.0 (0.52)", "r²SCAN, half a hole": "533.2 (1.14), 535.2 (0.98), 537.0 (0.76), 540.9 (0.66)", "LAK, whole hole": "532.9 (1.03), 535.2 (0.83), 537.6 (0.59), 541.1 (0.51)"}, "edge_eV": {"r²SCAN, whole hole": 531.59, "r²SCAN, half a hole": 531.33, "LAK, whole hole": 531.51}, "mean_energy_eV": {"r²SCAN, whole hole": 538.14, "r²SCAN, half a hole": 538.11, "LAK, whole hole": 538.11}}, "change_from_the_perfect_film_eV": {"edge": {"r²SCAN, whole hole": -0.18, "r²SCAN, half a hole": -0.3, "LAK, whole hole": -0.18}, "mean energy": {"r²SCAN, whole hole": -0.05, "r²SCAN, half a hole": -0.13, "LAK, whole hole": -0.04}}, "run_times": ["r²SCAN ground state, with core levels and field gradients, in VASP, 2 runs (161 to 162 atoms): 483 to 546 s each on 16 vCPUs (Intel Xeon).", "r²SCAN single point with a core hole, and its absorption at that density, in VASP, 2 runs (161 to 162 atoms): 2,108 to 2,149 s each on 16 vCPUs (AMD EPYC, Intel Xeon).", "r²SCAN single point with half a core hole, and its absorption at that density, in VASP, 2 runs (161 to 162 atoms): 1,280 to 1,875 s each on 16 vCPUs (AMD EPYC, Intel Xeon).", "LAK single point with a core hole, and its absorption at that density, in VASP, 2 runs (161 to 162 atoms): 1,992 to 2,589 s each on 16 vCPUs (AMD EPYC, Intel Xeon).", "LAK ground state, with core levels and field gradients, in VASP, 2 runs (161 to 162 atoms): 633 to 934 s each on 16 vCPUs (AMD EPYC, Intel Xeon)."]}